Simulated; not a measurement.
{"formula": "CsTlGa2I8", "space_group": "P-3", "property": "Bader charges", "method": {"name": "r²SCAN+rVV10, with Bader's analysis of the density", "program": "our DFT code", "known_error": "In our tests on over 100 crystals, our DFT code's and VASP's mean charges of an element differed by 0.01 e in the median, and by about 0.3 e at most, in perchlorates, where our DFT code's match a calculation with all the electrons."}, "notes": ["A Bader charge is not an oxidation state: in a salt it's usually smaller, and in an alloy it also counts how the atoms share the space.", "Our own script averages the atoms' charges, and gives any maximum of the density on a bond between two like atoms of a non-metal or metalloid to those atoms.", "The values leave out spin–orbit coupling.", "The remaining notes are on the crystal's structure and ground state.", "Without spin–orbit coupling, the gap in r²SCAN+rVV10 of a halide of Tl or Pb is typically about 10% too narrow.", "With spin–orbit coupling a gap in r²SCAN+rVV10 is usually too narrow, so it needn't be nearer the real one than the gap without."], "structure": {"cell": {"a": 7.404, "c": 11.186}, "sites": [["Cs", "1a", 0, 0, 0], ["Tl", "1b", 0, 0, 0.5], ["Ga", "2d", "1/3", "2/3", 0.2308], ["I", "2d", "1/3", "2/3", 0.0029], ["I", "6g", -0.0075, 0.3523, 0.3035]], "relaxed_in": "r²SCAN+rVV10", "starting_structure": "a calculated one from the Alexandria database"}, "values": {"mean_charges_e": {"Cs": 0.87, "Tl": 0.61, "Ga": 1.05, "I": -0.45}, "mean_basin_volumes_Å3": {"Cs": 44.7, "Tl": 33.7, "Ga": 15.3, "I": 51.9}}, "ground_state": {"method": "r²SCAN+rVV10", "program": "our DFT code", "energy_above_hull_meV_per_atom": 24, "magnetic_order": "none"}, "run_times": {"this_property": ["Our DFT code, r²SCAN+rVV10 single point with Bader charges (12 atoms, 81 k-points): 15 s on 16 vCPUs (Intel Xeon)."]}}